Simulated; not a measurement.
{"formula": "DyFeGe2", "space_group": "P2_1/m", "property": "plasma frequency and Fermi velocity", "method": {"name": "r²SCAN", "program": "Our DFT code and BoltzTraP2 26.3.1", "known_error": "In our tests on 28 metals, its plasma frequencies missed the measured ones by 13% in the median and were mostly too high, most of all in the magnets Fe and FeSn, at 1.7 and 2.6 times the measured."}, "notes": ["BoltzTraP2 interpolated the bands from 533 irreducible k-points. The sums over the Fermi surface are at 300 K, without spin–orbit coupling. The plasma frequency is Drude's, unscreened. All electrons are taken to have one mean free path λ, which isn't calculated. Correlations that make electrons heavier are left out.", "These are the figures of the magnetic order that is given, and can change much with that order.", "The remaining notes are on the crystal's structure and ground state.", "Dy is calculated as trivalent, with its 4f electrons held in the core, so their moment and levels are left out. Its PAW file is pslibrary's, regenerated with an added f projector that was set by agreement with VASP.", "r²SCAN puts the magnetic metals Cr, Fe and Co too low in energy beside many of their compounds, so one that has been made can seem unstable, most of all where that element is among its competing phases.", "r²SCAN can give a metal moments that are too large, or that the real one lacks, and can choose the wrong order."], "caution": "The crystal's structure or ground state is in some doubt; see the notes after the results.", "structure": {"cell": {"a": 4.31, "b": 4.183, "c": 8.274, "beta": 103.54}, "sites": [["Dy", "2e", 0.14, 0.25, 0.2156], ["Fe", "2e", 0.3706, 0.25, 0.6231], ["Ge", "2e", 0.4193, 0.25, 0.9057], ["Ge", "2e", 0.8002, 0.25, 0.4996]], "relaxed_in": "r²SCAN", "starting_structure": "a calculated one from the Materials Project"}, "values": {"plasma_frequency_eV": 2.87, "rms_fermi_velocity_1e5_m_per_s": 3.47, "resistivity_times_mean_free_path_1e-16_ohm_m2": 22.0, "lowest_plasma_frequency_eV": 1.84, "highest_plasma_frequency_eV": 3.87, "resistivity_times_mean_free_path_along_best_axis_1e-16_ohm_m2": 12.2, "resistivity_times_mean_free_path_along_worst_axis_1e-16_ohm_m2": 48.6}, "ground_state": {"method": "r²SCAN", "program": "our DFT code", "energy_above_hull_meV_per_atom": 83, "magnetic_order_without_4f_moments": "antiferromagnetic"}, "notes_on_the_results": {"notes": ["The plasma frequency is 3.87 eV along b, 2.52 at 8° from c and 1.84 at 8° from the normal to the bc plane, with a root mean square of 2.87. On their own k-mesh, these sums have 0.47 states per eV and atom at the Fermi level.", "The resistivity times λ is 12.2 × 10⁻¹⁶ Ω m² along b, 29.9 at 9° from c and 48.6 at 9° from the normal to the bc plane, with a harmonic mean of 22.0.", "The remaining notes are on the crystal's structure and ground state.", "The crystal's relaxation began in space group Cmcm with 8 atoms in the primitive cell, and didn't keep that symmetry.", "Against the structure on which the magnetic orders were first compared, the lowest one's relaxation strains the crystal by up to 3.1% and shifts atoms by up to 0.25 Å."]}, "run_times": {"this_property": ["Our DFT code, r²SCAN single point with band energies, 5 runs (16 atoms, 300 k-points, spin-polarised): from 42 s (bands at 80 k-points) to 86 s (bands at 533 k-points) on 16 vCPUs (AMD EPYC), summing to 5.5 min.", "BoltzTraP2, band interpolation and Boltzmann transport, 3 runs (16 atoms, 18 bands): from 3 s (80 irreducible k-points) to 6 s (533 irreducible k-points) on 4 vCPUs (AMD EPYC), summing to 14 s.", "Together these used 88 vCPU-minutes."]}}